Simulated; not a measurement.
{"formula": "YPd3Au4", "space_group": "I4/mmm", "property": "Mössbauer parameters", "of": {"nucleus": "197Au"}, "method": {"name": "r²SCAN", "program": "dft", "known_error": "Those of linear gold(I) were 11 to 38% too small, and those of square-planar gold(III) up to 1.9 mm/s off, most of all where the measured one is near zero."}, "notes": ["Spin–orbit coupling is left out, which can move the gradients at and beside Au. In our tests it moved some heavy elements' by next to nothing, and Bi's in Bi₂Se₃ by over half."], "structure": {"cell": {"a": 4.137, "c": 16.309}, "sites": [["Y", "2a", 0, 0, 0], ["Pd", "2b", 0, 0, 0.5], ["Pd", "4e", 0, 0, 0.2532], ["Au", "8g", 0, 0.5, 0.1309]], "relaxed_in": "r²SCAN", "starting_structure": "a calculated one from the Alexandria database"}, "values": {"sites": {"Au": {"isomer_shift_mm_per_s": null, "quadrupole_splitting_mm_per_s": -0.83, "Vzz_1e21_V_per_m2": -7.81, "asymmetry": 0.03, "Vzz_axis": "at right angles to c"}}}, "ground_state": {"method": "r²SCAN", "program": "dft", "energy_above_hull_meV_per_atom": 52, "magnetic_order": "none"}, "notes_on_the_results": {"notes": ["The parameters are for atoms at rest. Velocities are for the γ ray of 77.3 keV. The splitting has the sign of eQVzz, for the ground level's tabulated quadrupole moment Q of +547 mb (Stone, IAEA, INDC(NDS)-0833, 2021).", "At Au the isomer shift comes out as +1.95 mm/s.", "By Löwdin's projections in the DFT code, Au's d orbitals hold 9.68 electrons, and dxy + dx²−y² − (dxz + dyz)/2 − dz² is −0.02, with z along the axis of Vzz. These counts move charge from anions to cations, so they compare only between sites with like neighbours, and to about 0.03 electron. A positive imbalance makes Vzz more positive, but uneven p orbitals, which aren't counted, often outweigh it.", "The isomer shift is against a source in Pt, from the density at the nucleus by a straight line that is fitted to the measured shifts of 12 sites. It misses those by nearly a fifth of their range, so the shift isn't given as a value.", "The remaining notes are on the crystal's structure and ground state.", "Another structure of this formula, one from Alexandria in space group Immm, lies 34 meV per atom below the crystal."]}, "run_times": {"this_property": ["r²SCAN single point with electric field gradients (8 atoms, 3,087 k-points): 62 s on 4 vCPUs (Intel Xeon).", "r²SCAN single point with electric field gradients on a coarser k-mesh as a check (8 atoms, 1,600 k-points): 74 s on 4 vCPUs (Intel Xeon).", "r²SCAN single point (8 atoms, 675 k-points): 28 s on 4 vCPUs (Intel Xeon).", "Together these used 11 vCPU-minutes."]}}